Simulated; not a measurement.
{"formula": "C12H24Br2CaN6O7", "space_group": "C2", "property": "effective masses", "method": {"name": "r²SCAN+rVV10 without spin–orbit coupling or phonons, as the bare bands' conductivity masses, averaged over each edge's carriers at 300 K", "program": "The DFT code and BoltzTraP2 26.3.1", "known_error": "We have no test on bands as narrow as its holes', whose masses depend strongly on the functional, and whose real carriers often hop as small polarons, while in our tests the electrons' masses of 12 semiconductors were 8% off HSE06's."}, "notes": ["A carrier's mass is the harmonic mean over directions.", "The distance to the next band is the least at one k-point, among the states within 0.1 eV of the edge.", "Values are capped at 50 mₑ. A heavier mass is only rough, and the interpolation's noise can make it far too light.", "Coordinates of k are in the reciprocal axes of the conventional cell.", "The remaining notes are on the crystal's structure and ground state.", "The gap in r²SCAN+rVV10 is typically 20 to 30% too narrow, by our tests."], "values": {"electron_mass_mₑ": 2.1, "electron_masses_by_direction_mₑ": {"along b": 1.1, "at 6° from a": 2.3, "at 6° from the normal to the ab plane": 8.9}, "electron_density_of_states_mass_mₑ": 2.3, "effective_density_of_conduction_states_at_300_K_per_cm3": 8.9e+19, "conduction_bottom_at": "Γ", "distance_to_the_next_conduction_band_eV": 0.02, "hole_mass_mₑ": 4.2, "hole_masses_by_direction_mₑ": {"along b": 1.4, "normal to the ab plane": "over 50", "along a": "over 50"}, "hole_density_of_states_mass_mₑ": 9.5, "effective_density_of_valence_states_at_300_K_per_cm3": 7.4e+20, "valence_top_at": "zone-boundary point k = (0.5, 0.5, 0)", "distance_to_the_next_valence_band_eV": 0.0}, "structure": {"cell": {"a": 20.806, "b": 5.025, "c": 10.994, "beta": 116.54}, "sites": [["Ca", "2a", 0, 0.0146, 0], ["C", "4c", 0.0744, 0.5194, 0.9181], ["C", "4c", 0.099, 0.39, 0.8201], ["C", "4c", 0.1791, 0.325, 0.8983], ["C", "4c", 0.2107, 0.2025, 0.8143], ["C", "4c", 0.2244, 0.9172, 0.6811], ["C", "4c", 0.2305, 0.7824, 0.2018], ["O", "2b", 0, 0.9662, 0.5], ["O", "4c", 0.0603, 0.7636, 0.9036], ["O", "4c", 0.0727, 0.3703, 0.008], ["O", "4c", 0.0903, 0.9436, 0.226], ["N", "4c", 0.0858, 0.5706, 0.7049], ["N", "4c", 0.1832, 0.9729, 0.7408], ["N", "4c", 0.2229, 0.5986, 0.2864], ["H", "4c", 0.0331, 0.0832, 0.4856], ["H", "4c", 0.0341, 0.6406, 0.6613], ["H", "4c", 0.0685, 0.2072, 0.7794], ["H", "4c", 0.0791, 0.7987, 0.2724], ["H", "4c", 0.0991, 0.0962, 0.2868], ["H", "4c", 0.0934, 0.4761, 0.6292], ["H", "4c", 0.1207, 0.7386, 0.7316], ["H", "4c", 0.1839, 0.1915, 0.9805], ["H", "4c", 0.1832, 0.5956, 0.316], ["H", "4c", 0.1934, 0.9454, 0.1607], ["H", "4c", 0.2083, 0.5067, 0.9456], ["H", "4c", 0.2173, 0.7507, 0.6142], ["Br", "4c", 0.0981, 0.4331, 0.4187]], "relaxed_in": "r²SCAN+rVV10", "starting_structure": "a measured one from the Crystallography Open Database"}, "ground_state": {"method": "r²SCAN+rVV10", "program": "dft", "energy_above_hull_meV_per_atom": 126, "magnetic_order": "none"}, "notes_on_the_results": {"notes": ["Holes, whose edge lies at the zone-boundary point k = (0.5, 0.5, 0): 1.43 mₑ along b, 220 normal to the ab plane and 550 along a, with a harmonic mean of 4.24. Their density-of-states mass, with all bands and valleys, is 9.52 mₑ. At the edge's own wavevector, the next band lies 0.02 eV lower. Among the states within 0.1 eV of the edge, that vertical distance falls to zero."]}, "run_times": {"this_property": ["r²SCAN+rVV10 single point with band energies, 6 runs (52 atoms, 20 k-points): from 9 s (bands at 1 k-point) to 87 s (bands at 320 k-points) on 16 vCPUs (AMD EPYC), summing to 5.8 min.", "BoltzTraP2, band interpolation and Boltzmann transport (52 atoms, 6 bands, 355 irreducible k-points): 5 s on 4 vCPUs (AMD EPYC).", "Together these used 93 vCPU-minutes."]}}